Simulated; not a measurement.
{"material": "amorphous Ti₈₄Ga₁₆ oxide", "family": "optical oxide films and glasses", "design": {"base": "Ti", "second": "Ga", "second_percent": 16, "third": null, "third_percent": 0, "fourth": null, "fourth_percent": 0}, "nominal_atomic_percent": {"Ga": 5.48, "O": 65.75, "Ti": 28.77}, "method": "The learned potential PET-MAD-S 1.6 cooled 6 melts of about 101 atoms (starting temperature 2800 to 3300 K) at 62 to 72 K/ps, with its pressure corrected to DFT's, to 45% of their starting temperature, and then to 300 K in a few ps. r²SCAN+rVV10 then relaxed each glass's atoms and volume at 0 K. Springs kept the hot anions from pairing. So fast a quench leaves more disorder than a real glass has, and the composition may really crystallise or unmix. VASP then calculated the cells in r²SCAN+rVV10 at one k-point, without spin. A cell counts as relaxed if no force is over 0.15 eV/Å. A learned potential proposes how the ions follow a strain or a field, and directions in which it slides are pinned. That can leave one cell's modulus a fifth too high. The moduli are Voigt's averages, an upper bound. Neighbours are counted within 1.32 times the cation's usual distance to its three nearest anions, and their means are over the cations. The mean bond length averages each kind of bond's median. The formation energy is from the elements' crystals and molecules, whose runs had their own cutoff and k-meshes, with no correction. The electrons' responses are plain r²SCAN's. The spectrum is of independent electrons on a finer mesh, with the empty bands raised by HSE06's shift. Tauc's line is fitted where α is 30,000 to 200,000 per cm, and no gap is given where it ends well below the cells' lowest transitions. The index is at 633 nm, from ε∞ in a finite field, with that spectrum's dispersion.", "check_against_measurements": {"summary": "Against measurements on dense films and bulk glasses of oxides and oxynitrides, this method's mean error, and its root-mean-square error in a change, were: density 1% low and 5% (45 cases); Young's modulus 18% low and 21% (29 cases); index 1% high and 3% (34 cases); dielectric constant κ 3% low and 37% (76 cases); Tauc gap 13% low and 23% (31 cases, and 1 with no value). Over amorphous materials of all sorts, they were 1% high and 2% for 50 bond lengths, and 1% high and 13% for 53 coordination numbers. No formation energy or thermal conductivity was compared.", "properties": {"density": {"bar": "met", "least_change_taken_as_resolved": "12%"}, "Young's modulus": {"bar": "missed, with an error in a change of 21% (23% among films), against a bar of 11% and 64% for predicting no change", "least_change_taken_as_resolved": "26%"}, "refractive index": {"bar": "missed, with an error in a change of 4.1% among films, against a bar of 3.5% and 19% for predicting no change", "least_change_taken_as_resolved": "7%"}, "dielectric constant κ": {"bar": "missed, with an error in a change of 37% (45% among films), against a bar of 15% and 90% for predicting no change", "least_change_taken_as_resolved": "57%"}, "Tauc gap": {"bar": "missed, with an error in a change of 23%, against a bar of 9% and 39% for predicting no change", "least_change_taken_as_resolved": "26%"}, "mean bond length": {"bar": "missed, with an error in a change of 2.7% among films, against a bar of 2% and 22% for predicting no change", "least_change_taken_as_resolved": "4%"}, "mean coordination number": {"bar": "missed, with an error in a change of 13% (15% among films), against a bar of 10% and 69% for predicting no change", "least_change_taken_as_resolved": "17%"}}}, "density_g_per_cm3": {"mean": 4.12, "standard_error": 0.032, "cells": 6}, "youngs_modulus_gpa": {"mean": 127.451, "standard_error": 5.054, "cells": 6}, "refractive_index": {"mean": 2.352, "standard_error": 0.011, "cells": 4}, "static_dielectric_constant": {"mean": 28.347, "standard_error": 1.09, "cells": 4}, "tauc_gap_ev": {"mean": 4.018, "standard_error": 0.032, "cells": 4}, "mean_coordination": {"mean": 5.512, "standard_error": 0.035, "cells": 6}, "mean_bond_length_angstrom": {"mean": 1.933, "standard_error": 0.005, "cells": 6}, "formation_energy_ev_per_atom": {"mean": -3.104, "standard_error": 0.012, "cells": 6}, "reuss_lower_bound_on_youngs_modulus_gpa": 119.298, "neighbours": {"Ga": {"O": {"number": 4.941, "median_distance_angstrom": 1.916}}, "O": {"Ga": {"number": 0.423, "median_distance_angstrom": 1.916}, "Ti": {"number": 2.451, "median_distance_angstrom": 1.936}}, "Ti": {"O": {"number": 5.624, "median_distance_angstrom": 1.936}}}, "spectrum": {"note": "Near and below the gap it includes the defect states that so fast a quench leaves.", "photon_energy_ev": [3.0, 3.5, 4.0, 4.5, 5.0, 5.5, 6.0, 6.5, 7.0], "epsilon_2": [0.0, 0.0, 0.014, 1.079, 4.074, 6.394, 6.868, 6.44, 5.931]}, "notes_on_the_results": {"remarks": ["HSE06's highest filled and lowest empty levels at Γ, which may be a defect's, lie 4.14, 4.16, 4.02, 4.08 eV apart in the cells. It puts the six levels on each side of the gap 1.19 eV further apart, on average, than r²SCAN does.", "Tauc's line is fitted to the cells' mean r²SCAN spectrum of independent electrons, raised by that much, where α is 30,000 to 200,000 cm⁻¹. α first reaches 10,000 cm⁻¹ at 4.20 eV and 100,000 cm⁻¹ at 4.60 eV.", "The cells' own indices are 2.345, 2.323, 2.375, 2.364, and those cells' mean density is 4.114 g/cm³."]}, "run_times": ["melt and quench on the learned potential PET-MAD-S 1.6 (with VASP's single points, to correct its pressure), 6 runs (97 to 102 atoms): 6,179 to 6,649 s each on 4 vCPUs (AMD EPYC).", "r²SCAN+rVV10 relaxation in VASP, 6 runs (97 to 102 atoms): 513 to 5,658 s each on 16 vCPUs (AMD EPYC, Intel Xeon).", "r²SCAN response to a field in VASP, 4 runs (97 to 102 atoms): 791 to 1,255 s each on 16 vCPUs (AMD EPYC, Intel Xeon).", "r²SCAN+rVV10 force constants in VASP, 4 runs (97 to 102 atoms): 527 to 2,690 s each on 16 vCPUs (AMD EPYC, Intel Xeon).", "r²SCAN+rVV10 elastic constants in VASP, 6 runs (97 to 102 atoms): 1,153 to 4,804 s each on 16 vCPUs (AMD EPYC, Intel Xeon).", "HSE06 levels in VASP, 4 runs (97 to 102 atoms): 161 to 272 s each on 16 vCPUs (AMD EPYC, Intel Xeon).", "r²SCAN optical spectrum in VASP, 4 runs (97 to 102 atoms): 469 to 537 s each on 16 vCPUs (AMD EPYC)."]}